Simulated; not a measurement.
{"formula": "CaMg2", "space_group": "P6_3/mmc", "property": "relaxed structure and ground state", "method": {"name": "vdW-DF3-opt2", "program": "VASP 6.6.1", "in_general": "The crystal is relaxed with density functional theory in VASP, a plane-wave PAW code, using vdW-DF3-opt2, a nonlocal van der Waals functional, with spin. DFT starts from a learned potential's guess (PET-MAD or PET-OMat) where that lies near the starting structure, and from the starting structure too where the guess goes far. A few collinear magnetic orders are tried wherever a moment survives, and the relaxation keeps the starting symmetry unless such an order lowers it. All this is at 0 K, for perfectly ordered crystals, without zero-point energy, spin–orbit coupling or a Hubbard U. VASP gives the energies, forces and stresses, and our own optimiser moves the atoms and the cell, with the stress corrected for the finite cutoff."}, "values": {"volume_Å3_per_atom": 27.59, "density_g_per_cm3": 1.78, "formation_energy_eV_per_atom": -0.137, "band_gap_eV": 0.0, "magnetic_order": "none"}, "structure": {"cell": {"a": 6.203, "c": 9.936}, "sites": [["Ca", "4f", "1/3", "2/3", 0.0621], ["Mg", "2a", 0, 0, 0], ["Mg", "6h", 0.8308, 0.6616, 0.25]], "relaxed_in": "vdW-DF3-opt2", "starting_structure": "a measured one from the Crystallography Open Database", "before_relaxation": {"space_group": "P6_3/mmc", "cell": {"a": 6.261, "c": 10.157}, "sites": [["Ca", "4f", "1/3", "2/3", 0.0619], ["Mg", "2a", 0, 0, 0], ["Mg", "6h", 0.8313, 0.6626, 0.25]]}}, "measured": ["Measured at an unlisted temperature: a = 6.261 Å and c = 10.157 Å (Amerioun et al., Inorganic Chemistry, 2003; COD 4313238). The relaxed volume is 4.0% smaller. In the measured cell, the relaxed fractional coordinates put every atom within 0.01 Å of its measured place."], "notes_on_the_results": {"notes": ["Relaxed CaMg₂: space group P6_3/mmc, 12 atoms in the primitive cell, 27.59 Å³ per atom, 1.78 g/cm³", "Neighbours: Ca has 12 Mg (3 at 3.57, 6 at 3.62 and 3 at 3.63 Å) and 4 Ca (1 at 3.73 and 3 at 3.79 Å). Mg1 has 6 Mg at 3.08 Å and 6 Ca at 3.63 Å [icosahedron]. Mg2 has 6 Mg (2 at 3.05, 2 at 3.08 and 2 at 3.15 Å) and 6 Ca (2 at 3.57 and 4 at 3.62 Å) [icosahedron].", "Formation energy: −0.137 eV per atom, from fcc Ca (space group Fm-3m) and hcp Mg (space group P6_3/mmc).", "Magnetism: no moments survive from a start with parallel spins.", "Band gap (vdW-DF3-opt2): none, so it is a metal. The density of states at the Fermi level, averaged over about 0.1 eV, is 0.60 per eV per atom."]}, "run_times": {"this_calculation": ["VASP, vdW-DF3-opt2 single point, 2 runs (12 atoms): 1.7 min (18 k-points, spin-polarised, light settings) and 2.1 min (196 k-points) on 16 vCPUs (AMD EPYC).", "The learned potential PET-OMat, finite-difference Hessian to precondition DFT's relaxation, 2 runs (12 atoms): 10 s each on 4 vCPUs (AMD EPYC).", "VASP, vdW-DF3-opt2 relaxation, 2 runs (12 atoms): 3.3 min (75 k-points, 4 steps) and 4.9 min (196 k-points, 3 steps) on 16 vCPUs (Intel Xeon).", "VASP, vdW-DF3-opt2 single point with band energies (12 atoms, 196 k-points, bands at 60 k-points): 6.1 min on 16 vCPUs (Intel Xeon).", "Together these used 4.9 vCPU-hours."]}}